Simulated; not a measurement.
{"formula": "BaSrMg2Sn2", "space_group": "P-3m1", "property": "optical response and colour of a metal", "method": {"name": "r²SCAN", "program": "dft", "known_error": "In our tests on 21 metals, its reflectance near 633 nm missed the measured one by 4 percentage points in the median, but by 19 to 28 in copper, TiN and AuAl₂, and in an earlier test by 38 in VN."}, "notes": ["The spectrum is that of independent particles, without local fields or spin–orbit coupling. The free electrons' damping isn't calculated, but taken as 0.1 eV. The transitions between bands are smeared by 0.1 eV, and their lifetimes, which would smooth peaks and dips, are left out.", "A reflectance is a flat surface's at normal incidence, and the colour is that of its mirror reflection in daylight. They and ε are means over polarisations. The film is free-standing and has that mean ε, and the sunlight is AM1.5G. The sphere is far smaller than the wavelength, and a value for a range is a mean over photon energy. The dip is the lowest clear local minimum from 390 to 750 nm, and its place is only rough.", "The lowest plasmon is taken as the first energy at which ε₁ rises through zero with an ε₂ under 2, or under 5 if that zero is sharp. The strongest peak of energy loss can lie far higher. Over 8 eV ε₁ often grazes zero, so the plasmon can be many eV wide, and another zero could have counted. Its energy hasn't been tested against measurement."], "values": {"unscreened_plasma_energy_of_free_electrons_eV": 1.52, "least_unscreened_plasma_energy_over_polarisations_eV": 1.43, "polarisation_of_plasmon_and_onset": "along c", "lowest_plasmon_eV": 10.72, "interband_onset_eV": 0.52, "reflectance_percent": {"450 nm": 45, "550 nm": 56, "633 nm": 51, "650 nm": 51}, "permittivity_at_633_nm": {"ε1": 8.2, "ε2": 22}, "dip_in_reflectance": {"wavelength_nm": 440, "reflectance_percent": 44}, "interband_ε2": {"0.5 eV": 0.57, "0.75 eV": 3.1, "1 eV": 4.5, "1.25 eV": 13, "1.5 eV": 24, "2 eV": 23, "3 eV": 13, "5 eV": 4.8}, "colour_CIELAB": {"L*": 78, "a*": -3, "b*": 9, "C*": 9}, "sunlight_absorbed_by_an_opaque_piece_percent": 51, "daylight_through_a_10_nm_film_percent": 23, "width_of_hyperbolic_range_eV": 0.0, "absorption_of_a_small_sphere_in_water_um2_per_um3": {"400 to 700 nm": 16, "700 to 1350 nm": 2.6}, "mean_interband_ε2_from_800_to_2500_nm": 8.8}, "structure": {"cell": {"a": 5.012, "c": 8.874}, "sites": [["Ba", "1a", 0, 0, 0], ["Sr", "1b", 0, 0, 0.5], ["Mg", "2d", "1/3", "2/3", 0.2898], ["Sn", "2d", "1/3", "2/3", 0.7314]], "relaxed_in": "r²SCAN", "starting_structure": "a calculated one from the Alexandria database"}, "ground_state": {"method": "r²SCAN", "program": "dft", "energy_above_hull_meV_per_atom": 57, "magnetic_order": "none"}, "notes_on_the_results": {"notes": ["The free electrons' plasma energy is 1.52 eV (1.4 across c and 1.7 along c). The plasmon is given for light polarised along c, where the crystal conducts best. That polarisation's ε₁ first rises through zero at 0.35 eV, but with an ε₂ of 6.4 that is too damped to count as a plasmon. The lowest zero that is sharp, or has little loss, is the plasmon at 10.72 eV.", "Up to 8 eV, the mean ε₂ of the transitions between bands has a local peak of 26 at 1.6 eV. For light polarised along c, the ε₂ of the transitions between bands first reaches 1 at 0.52 eV. A clear window, in which it stays under 1 just above the plasmon, is looked for only where the plasmon lies under 5 eV.", "The absorption of a small sphere of it in water has no strong, clear peak between 0.5 and 5 eV, but rises to 112 μm² per μm³ by 5 eV. The sphere's plasmon needs ε₁ near −3.5 and a small ε₂.", "From 2.64 eV to 3.21 eV, ε₁ is negative for one polarisation and positive for another, and that is the widest of several such stretches. But to count as hyperbolic it has to be larger in size than ε₂ in both, and no such range is 0.05 eV wide. Within that stretch it comes nearest at 2.96 eV, where ε is 2.8 + 13i across c and −2.7 + 11i along c."]}, "run_times": {"this_property": ["r²SCAN single point with independent-particle optics (6 atoms, 375 k-points, 98 bands, k·p interpolation between the k-points): 46 s on 4 vCPUs (AMD EPYC)."]}}